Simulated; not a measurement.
{"formula": "CdBeTe2", "space_group": "I-42d", "property": "point defect", "of": {"defect": "I on Te's site"}, "method": {"name": "HSE06 supercell at one k-point, with the atoms held where r²SCAN+rVV10 left them after a search in PBEsol, and corrected for its size", "program": "VASP 6.6.1, with our DFT code for the band gap and the permittivities, and pydefect 0.10.1 for the correction"}, "notes": ["Charges from +1 to −1 were calculated, in a supercell of 48 atoms whose images lie 11.4 Å apart. There, at one mean-value k-point, away from Γ, VASP relaxed 13 defect structures with PBEsol, and then, with r²SCAN+rVV10, the best at each charge that the defect held. A relaxation stops, often at its first step in the second functional, once it is predicted to gain under 4 meV more in the first or 8 meV in the second, and that gain is counted. One that runs out of steps may have up to 50 meV left. The size correction (after Kumagai and Oba) uses a static permittivity of 9.6 to 10.0 by axis.", "Only the nearest neighbours are listed, so longer bonds may be left out.", "The remaining notes are on the crystal's structure and ground state.", "The gap in r²SCAN+rVV10 is typically 20 to 30% too narrow, by our tests.", "With spin–orbit coupling a gap in r²SCAN+rVV10 is usually too narrow, so it needn't be nearer the real one than the gap without."], "caution": "Some of these results are doubtful; see the notes after them.", "structure": {"cell": {"a": 6.141, "c": 11.774}, "sites": [["Cd", "4a", 0, 0, 0], ["Be", "4b", 0, 0, 0.5], ["Te", "8d", 0.3002, 0.25, 0.125]], "relaxed_in": "r²SCAN+rVV10", "starting_structure": "a calculated one from the Alexandria database"}, "values": {"host_band_gap_eV": 2.73, "stable_charges": [1, -1], "transition_levels": [{"charges": "+1/-1", "above_valence_band_eV": 2.21, "below_conduction_band_eV": 0.52}]}, "ground_state": {"method": "r²SCAN+rVV10", "program": "our DFT code", "energy_above_hull_meV_per_atom": 18, "magnetic_order": "none"}, "notes_on_the_results": {"notes": ["VASP then ran HSE06 on four of the defect's structures and on the perfect cell, with the atoms held. Those are the states that were stable in r²SCAN or might become so, and the hybrid hasn't tested any other charge. The valence-band top is the perfect cell's highest level, moved by r²SCAN's step from its k-point to the true top, and the gap of 2.7 eV is HSE06's by our DFT code. These values leave out spin–orbit coupling, which narrows the ground state's gap by 0.26 eV.", "As the Fermi level rises through the gap, the defect's charge goes from +1 to −1. (+1/−1) lies 2.21 eV above the valence-band top and 0.52 eV below the conduction-band bottom. It takes more than one electron at once (negative U), and there the charge 0 lies 0.34 eV higher.", "Counting from the valence-band top, the study from r²SCAN+rVV10's energies, in the same gap, has (+1/−1) at 2.13 eV.", "At a charge of +1, it has 2 Be at 2.61 Å and 2 Cd at 3.05 to 3.09 Å, where Te had 2 Be at 2.46 Å and 2 Cd at 2.81 Å. At a charge of −1, it has 2 Be at 2.43 Å and 2 Cd at 3.18 to 3.27 Å, where Te had 2 Be at 2.46 Å and 2 Cd at 2.81 Å, and lies 0.7 Å off the site, and 2 Cd atoms have moved 0.7 to 1.0 Å off their sites.", "HSE06 often makes so wide a gap too narrow, by a few tenths of an eV or, in the widest, by over 2 eV, so levels may lie further from one edge or both than is given, and one just inside the true gap may be missed."], "on_the_method": {"known_error": "Twenty donors' levels were 0.13 eV from measured ones on average, but the eight deeper than 0.1 eV were 0.3 off and the worst 1.2."}}, "run_times": {"this_property": ["Our DFT code, r²SCAN single point, 2 runs (8 atoms): 7 s (75 k-points) and 13 s (200 k-points) on 4 vCPUs (AMD EPYC).", "Our DFT code, r²SCAN single point with band energies, 3 runs (8 atoms, 75 k-points): from 10 s (bands at 9 k-points) to 19 s (bands at 49 k-points) on 4 vCPUs (AMD EPYC), summing to 39 s.", "Our DFT code, HSE06 single point with band energies (8 atoms, 75 k-points, bands at 3 k-points): 84 s on 16 vCPUs (AMD EPYC).", "Our DFT code, r²SCAN single point with band energies (8 atoms, 5×5×5 k-mesh, bands at 4 k-points): 8 s on 4 vCPUs (AMD EPYC).", "Our DFT code, r²SCAN DFPT Γ-point phonons, permittivity and Born charges with their ground state (8 atoms, 75 k-points, further k-points of its own for the field's response): 38 s on 16 vCPUs (AMD EPYC).", "pydefect, finite-size charge corrections, 18 runs: 2 to 3 s each on 4 vCPUs, summing to 39 s.", "Its runs, timed or not, include those on the perfect crystal, and the semilocal search for the defect's structures."]}}